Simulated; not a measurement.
{"title": "Electromigration: the electrons' wind on dissolved Mo as it jumps into a vacancy of Al", "method": "Plane-wave PAW DFT, at 570 eV with a Fermi–Dirac smearing of 0.1 eV and no spin–orbit coupling, in a cell of 64 sites at the cold lattice. r²SCAN relaxed this named jump's ends, from shaken starts, and its path, by a nudged elastic band of five images, and searched its start and top for lower electronic states. Other routes through the crystal weren't searched here. On a spline through that band, and with no further relaxation, 13 images (half of them by symmetry) gave self-consistent Hamiltonians on 5×5×5 k-points, which the program projected on s, p and d orbitals on 2×2×2. The highest energy is that of a parabola through the top three. The wind is from our own script, and not from that program. It sets each Hamiltonian into the infinite crystal, solves for the scattered waves at the Fermi level (broadened by 0.06 eV) to all orders, fills them as a current would with one relaxation time for all, and sums their work on the atom and its yielding neighbours. Between images it interpolates the Hamiltonians by a cubic, and takes more points of that wherever the force peaks. PBEsol, RPBE and LAK take the same path, scaled to each one's own volume of the crystal, and start from the same spin state. This is a jump in the bulk, whereas atoms in a thin line mostly move along its boundaries and faces. LAK's energies aren't given.", "our tests": "From cells of 64 sites to ones of 108 or 125, r²SCAN's K changed by 1 to 11% for the own atoms of Al, Cu and Mo, by 9 µΩ·cm (over half of a value near zero) for Rh's, and by 40% for Ni in NiAl. From about 100 sites to twice as many, it changed by 7% for that jump and by 4% for one of Al in CuAl2. Twice as many images changed it by 2% or less for Mn in Cu and Nb in Al3Nb, by 3 and 12 µΩ·cm (17% and nearly all, of values near zero) for Ir in IrAl and Rh in RhSi, and by 6 to 48% for Co in Cu, Rh, Ir, W and Co2Si, whose electronic state seems to switch on the way. A band of 11 images changed it by at most 5% in five crooked jumps, and twice the broadening raised Mo's by 11%. On unrelaxed jumps in PBEsol, a rough second route through the program's own linear response gave the force at the top within about 15% in Cu and Al and 35% in Mo. The single relaxation time is untested, and matters most where electrons and holes nearly cancel.", "lab check": "This method missed its lab check. Against 14 firmly measured effective charges times resistivities, nearly all in noble or simple metals, the main method had the wrong sign in 1 (sodium, whose cold cell distorted), and erred by a factor of 1.7 on average, with a wrong sign counted as tenfold. Against 14 less certain ones it had the wrong sign in 4, and the factor was 3.3. In transition metals its sign was wrong in 3 of 4. Most measurements include the direct force, and laboratories differ severalfold. We found none for Ru, Mo, Rh, Ir, W or a compound.", "host": {"formula": "Al", "structure": "fcc", "space group": "Fm-3m (225)", "a, b and c in r²SCAN, Å": [3.995, 3.995, 3.995]}, "jump": {"sites": "from the Al site to another", "length, Å": 2.83, "in units of a, b and c": [0.0, 0.5, 0.5]}, "result": {"about": "K is the current's work over the whole jump, divided by the jump's length, the charge e and the current density. It's negative where the atom is pushed along the electrons' flow, towards the anode, and K over the metal's resistivity is the wind's part of this jump's effective charge Z*. The field's direct force isn't in it. An element's measured Z* combines all the jumps that carry it through the crystal, and a solute's also has the flow of vacancies around it.", "the wind's coefficient K, in µΩ·cm, for a current along the jump": {"r²SCAN": -1536, "PBEsol": -1533, "RPBE": -1550, "LAK": -1540}, "K with the Fermi level 0.05 eV lower and higher, in r²SCAN": [-1556, -1520], "direction": "As calculated, with the current along the jump, the wind pushes it along the electrons' flow in each method, and their range is 1% of their mean.", "the size of its mean force at 10 MA/cm², in r²SCAN, eV/µm": 1.5, "the highest energy over the start, with no current, eV": {"r²SCAN": 2.11, "PBEsol": 1.98, "RPBE": 1.88}, "rates": {"about": "The common logarithm of (kT/h) exp(−E/kT), per second, for this jump once the vacancy is there, with the highest energy as E. The prefactor is assumed, so it may be a power of ten or two off. In our tests, larger cells changed such barriers by up to 7%, or by up to about 2.5 powers of ten at 105 °C.", "105 °C": {"r²SCAN": -15.2, "PBEsol": -13.5, "RPBE": -12.2}, "400 °C": {"r²SCAN": -2.7, "PBEsol": -1.7, "RPBE": -0.9}}}, "along the path, in r²SCAN": {"the atom's progress along the jump at each image, Å": [-0.12, -0.01, 0.17, 0.45, 0.78, 1.1, 1.41, 1.73, 2.05, 2.38, 2.66, 2.83, 2.94], "energy at each image, eV": [0.0, 0.08, 0.3, 0.76, 1.39, 1.91, 2.11, 1.91, 1.39, 0.76, 0.3, 0.08, 0.0], "K in each stretch between images, µΩ·cm": [-1133, -1202, -1291, -1403, -1533, -1646, -1654, -1526, -1406, -1294, -1202, -1133], "its nearest atoms in r²SCAN, Å": {"at the start": ["1 Al at 2.70", "3 Al at 2.74", "1 Al at 2.75", "1 Al at 2.77", "5 Al at 2.78"], "at the top": ["4 Al at 2.59", "4 Al at 2.92"]}, "the whole defect's resistivity, µΩ·cm per at.%": {"by our script, with Ziman's formula, along the jump": {"at the start": 9.31, "at the middle image": 9.72}, "at the start, as a mean over directions": {"by that formula": 9.56, "by the program's own solver, in r²SCAN": 9.1}}}, "series": ["The electrons' wind on dissolved Mo in conductors for wiring", "The electrons' wind on atoms that jump 2.83 Å into a vacancy of Al"], "structures, in r²SCAN": {"crystal": {"primitive vectors, Å": [[0.0, 1.9977, 1.9977], [1.9977, 0.0, 1.9977], [1.9977, 1.9977, 0.0]], "atoms, Å": ["Al 0 0 0"], "supercell, in primitive vectors": [[4, 0, 0], [0, 4, 0], [0, 0, 4]]}, "the jump's two sites, Å": [[0.0, 0.0, 0.0], [0.0, 1.9977, 1.9977]], "the atom and its nearest at the start, from its first site": ["Mo 0.001 -0.084 -0.082", "Al 0.003 -1.995 -1.994", "Al 1.979 -1.978 -0.009", "Al -1.978 -1.979 -0.006", "Al 1.978 -0.007 -1.981", "Al -1.98 -0.01 -1.982", "Al -1.872 1.955 0.055", "Al 1.872 1.961 0.052", "Al 1.877 0.054 1.961", "Al -1.874 0.051 1.961", "Al 0 -1.976 1.954", "Al 0.002 1.953 -1.976", "Al -0.004 -4.026 0", "Al 0.002 0 -4.028", "Al -4.008 0.008 0.009", "Al 4.012 0.006 0.007", "Al -0.002 0.028 4.012", "Al 0.005 4.012 0.027"], "the atom and its nearest at the top, from its first site": ["Mo 0 0.999 0.998", "Al -2.176 1.989 0.008", "Al 2.176 1.991 0.01", "Al 2.176 0.009 1.989", "Al -2.176 0.008 1.988", "Al -0.001 1.87 -1.79", "Al 0.001 3.787 0.126", "Al -0.001 -1.789 1.872", "Al 0.001 0.128 3.787", "Al -1.983 3.926 2.021", "Al 1.983 -1.928 -0.023", "Al -1.982 2.02 3.929", "Al 1.982 -0.022 -1.931", "Al -1.986 -1.933 -0.024", "Al 1.986 3.931 2.022", "Al -1.994 -0.026 -1.939", "Al 1.995 2.023 3.937", "Al 0 3.993 3.993", "Al 0 -1.995 -1.995"]}, "run_times": ["r²SCAN relaxation of the perfect crystal (1 atoms): 3 s on 8 vCPUs (AMD EPYC).", "r²SCAN relaxations and nudged elastic band in the DFT code (63 atoms): 403 s on 16 vCPUs (AMD EPYC).", "r²SCAN single points along a jump, with their models in local orbitals, in the DFT code (63 atoms): 1,447 s on 16 vCPUs (Intel Xeon Platinum 8375C).", "PBEsol stresses of the perfect crystal, for its volume, in the DFT code (1 atoms): 5 s on 8 vCPUs (AMD EPYC).", "PBEsol single points along a jump, with their models in local orbitals, in the DFT code (63 atoms): 377 s on 16 vCPUs (AMD EPYC 9R45).", "RPBE stresses of the perfect crystal, for its volume, in the DFT code (1 atoms): 6 s on 8 vCPUs (AMD EPYC).", "RPBE single points along a jump, with their models in local orbitals, in the DFT code (63 atoms): 461 s on 16 vCPUs (AMD EPYC).", "LAK stresses of the perfect crystal, for its volume, in the DFT code (1 atoms): 6 s on 8 vCPUs (AMD EPYC).", "LAK single points along a jump, with their models in local orbitals, in the DFT code (63 atoms): 1,176 s on 16 vCPUs (AMD EPYC 9755).", "r²SCAN residual resistivity in the DFT code (63 atoms): 50 s on 16 vCPUs (AMD EPYC)."]}